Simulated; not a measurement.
{"title": "A matched pair for the selective deposition of HfO₂: Hf(NMe₂)₄, with SiMe₃(NMe₂) as the inhibitor, on W(110) and on chlorinated HfO₂", "precursor": "Hf(NMe₂)₄ [tetrakis(dimethylamido)hafnium]", "inhibitor": "SiMe₃(NMe₂) [(dimethylamino)trimethylsilane]", "co-reactant": "H₂O [water]", "series": ["Selective deposition: Hf(NMe₂)₄ [tetrakis(dimethylamido)hafnium], after SiMe₃(NMe₂) [(dimethylamino)trimethylsilane], on two surfaces. The first is bare W(110), and the second is each member in turn"], "method": "Plane-wave PAW DFT, on periodic slabs. Learned potentials quenched any glass and proposed the poses and paths, and r²SCAN+rVV10 refined the lowest, so it gives the structures, bond lengths and charges. The other functionals' energies are single points on those structures, with hybrids only where the slab has a gap. A lower pose or path may exist, and only a few sorts of first reaction were searched. On a layer those were up to three sorts at what is left of the surface, and one attack on the inhibitor.", "known_errors": "Such calculations failed our test of whether they predict a measured selectivity. A kinetic rule, which we fixed beforehand, turned their energies into a call of growth on one surface, on the other, or with no selectivity. It was right for 22 of 50 published cases (44%), where always saying “no selectivity” is right for 25. Of the 25 selective cases it got 6 and had 3 backwards, and it called 9 of the other 25 selective. Where all the functionals agreed it was right for 19 of 38. On 24 further cases it got 11, as does that same guess. This tests the slabs, the energies and that rule together, and says nothing of any one energy's accuracy. The simpler comparisons of rates that are given here weren't tested themselves, and neither they nor the methods' agreement should be read as a forecast of whether or where a film grows. Each surface is one small, ideal patch, which is taken to stay as it is. A rate is that of the most reactive site that was found, however scarce, so a face with few such sites can seem as reactive as one with many. Steps, grain boundaries, dirt, later reactions, the precursor's decomposition in the gas and the growth of nuclei are left out, so a ratio of first steps' rates isn't a film's selectivity. This method's transition states missed our check against measurements: r²SCAN+rVV10 put 18 of 19, mostly of small molecules on silicon and metals, lower against the gas than experiments do, and was off by 0.38 eV on average (76% of their mean size, or 3.7 decades in a rate at 250 °C), and rev-vdW-DF2 by 0.30 eV (59%). A second check judged r²SCAN+rVV10's mean errors by pass marks that we fixed beforehand. Its measurements are mostly of small molecules, and its desorptions mostly of weakly bound ones, near 200 K. The 55 free-energy barriers to desorption from metals were 22% off, mostly too high, which passes, but is no better than guessing one value for all (rev-vdW-DF2 was 30% off, mostly too low, and misses). Without Au and Ag r²SCAN+rVV10's error is 32%, which would miss. The 31 on bare oxides and graphite were 18% off, which passes (rev-vdW-DF2 was 29% off, and misses). The 20 prefactors of desorption were 1.5 decades off, mostly too high, which only just passes, but is no better than guessing one value for all. The 16 free-energy barriers to a first reaction on metals were 26% off, mostly too low, which misses (rev-vdW-DF2 was 26% off, mostly too low, and misses). The 14 free-energy barriers to a layer's decomposition on metals were 51% off, mostly too high, which misses, and is no better than guessing one value for all (rev-vdW-DF2 was 50% off, and misses). The worst was four times too high, in a perfect layer that left its fragments no free site, and 3 more layers gave no value. The 10 chances that a precursor reacts at a collision were 4.2 decades off, too high in 8, which misses, and is no better than guessing one value for all (rev-vdW-DF2 was 4.0 decades off, too high in 8, and misses). About half of those references are our estimates from the dose that saturates a face, whereas the calculation is for its best site. The 12 chances that H₂ or CH₄ reacts at a collision with a metal were 1.6 decades off, too high in 12, which passes (rev-vdW-DF2 was 1.0 decades off, too high in 10, and passes). The 43 full layers' densities were 27% off, which misses. On metals the outcome was right for 42 of 43 molecules that react on heating, and 18 of 27 that leave whole, which misses. Another 5 of its slowest cases hadn't ended. No rate was checked for a precursor of Mo, Ru or Hf, on a native oxide, or for any precursor on a layer.", "definitions": "Energies are electronic ones, in eV, with no zero-point term. A binding energy, a top and a reaction energy count from the surface and the molecule apart, and are negative where they lie lower. A reaction's top is its highest saddle, or what stands in for one, and its products may lie higher still. Its barrier is that top above the whole molecule's bound state, as it's given. No barrier was searched between that state and the gas or a path's start, so the desorption barrier is taken as the binding's size. A reaction's values are those of the site where its path was followed, and its product may lie lower at another. A table of the fastest reaction's rates takes each method's own fastest at each temperature. But on a layer each reaction's way in from the gas was followed too, and gives the top where it's the harder step. A layer's loss counts from the intact layer, with any co-reactant apart. It's that of one of the better-held molecules, so a weaker one may go sooner, and the last ones later. A method that has no value for it is given r²SCAN+rVV10's in the fates. Those and the uptakes are a freshly dosed layer's, before any co-reactant. A star marks what is bound to the surface, and ·H a molecule or ligand that has taken up a hydrogen.", "rates": {"about": "Rates are by transition-state theory, from each named method's energies on r²SCAN+rVV10's structures, with a value for each temperature. The spread is the range of the methods' logarithms. rev-vdW-DF2 and optB88-vdW are close kin, so their agreement shows little. Gases are ideal, with their translation, rigid rotation, symmetry number and spin. Calculated vibrations are r²SCAN+rVV10's harmonic ones, of the whole molecule and of the surface's light atoms that it engages. A small imaginary one counts as real, and any under 50 cm⁻¹ is raised to that. Estimated vibrations come from a rule of ours, which turns a gas's rigid motions into soft vibrations and is fitted to calculated ones, so their prefactors are only typical ones. On 919 calculated states, most of them outside that fit, it misses the free energy's thermal part by 12% on average (about 13-fold in a rate at 280 °C), and by far more with bulky ligands, so it's shifted to match a like calculated state where there is one. For a bulky precursor that is bonded or reacting on an insulator's layer, that shift instead comes from fits of ours to how tightly its structure is held, made on about 4,000 calculated states. With each face left out in turn, they miss those states' thermal part by 5% on average (about threefold in a rate at 250 °C). They're less sure in the most crowded states, and at a top that is no saddle. On a conductor's layer the same fits are used, and are less sure, since they were made on insulators. They're corrected there by half of their mean miss on the clean face, for that precursor or else for others. Every site is taken to cover 0.2 nm², to match the calculated one, to ignore its neighbours and to trap each molecule that strikes it while it's empty. Desorption follows from that by detailed balance. “At once” marks a constant over kT/h, about 10¹³ s⁻¹, where this theory fails and no spread is given. A reaction's rate is how fast an unreacted site is converted for good, if that were its only reaction. A product can fall back until its by-product leaves, or until a further step uses it up, which is assumed to take a second. Only the time that a site spends unreacted is counted, so a rate can exceed that step's. A layer's group that leaves as a molecule counts as lost only once it's in the gas. An H atom that splits off an arriving molecule on a metal is assumed not to return. The rate includes the wait for a molecule, so it can't exceed the collisions, and methods that all reach that limit may still differ on the barrier. Tunnelling, other conformers and a weakly bound molecule's free gliding are left out, so the spread isn't the whole error. These are single steps on an ideal face, and not rates of growth.", "celsius": [150, 250, 350], "pressures_Pa": {"precursor": 10, "inhibitor": 100, "co-reactant": 100}}, "surfaces": {"W(110)": {"is": "bare W(110)", "work_function_eV": {"r²SCAN+rVV10": 4.99}}, "chlorinated HfO₂": {"is": "chlorinated monoclinic HfO₂(-111), with 2.3 terminal Cl and 6.9 bridging Cl per nm²", "note": "Its Cl are crowded, as close as about 3 Å, so taking one off also releases strain.", "slab's_band_edges_from_the_vacuum_eV": {"r²SCAN+rVV10": {"highest_filled": -7.85, "lowest_empty": -4.2}, "HSE06-D3(BJ)": {"highest_filled": -8.45, "lowest_empty": -3.81}}}}, "precursor_on_the_clean_surfaces": {"W(110)": {"cell": "1.13 nm², 64 atoms before the gas, 3×3 k-points and 510 eV", "whole_molecule": {"held_by": "3 bonds between its Hf and the face's W and 3 bonds between its N and the face's W", "shortest_distances_Å": {"its Hf to the face's W": 2.97, "its N to the face's W": 2.3}, "its_most_stretched_bond": "Hf–N, by 7%", "bader_charge_of_the_bound_molecule_e": -0.37, "binding_energy_eV": {"r²SCAN+rVV10": -4.02, "rev-vdW-DF2": -3.41, "optB88-vdW": -3.36, "spread": "0.66 eV (16%)"}, "vibrations": "calculated", "desorption": {"log10_prefactor_per_second_at_250_C": 23.8, "log10_rate_constant_per_second": {"r²SCAN+rVV10": [-23.7, -14.6, -8.5], "rev-vdW-DF2": [-16.6, -8.8, -3.6], "optB88-vdW": [-15.9, -8.3, -3.2], "spread": [7.8, 6.3, 5.3]}}}, "fastest_reaction_by_r²SCAN+rVV10_at_250_C": {"equation": "Hf(NMe₂)₄ → C₈H₂₃HfN₄* + H*, by C–H scission", "sort": "scission of one of its C–H bonds", "lengths_at_its_top_Å": {"C–H, parting": 1.48}, "bader_charge_of_the_gas's_atoms_at_its_end_e": -1.24, "barrier_eV": {"r²SCAN+rVV10": 0.4, "rev-vdW-DF2": 0.37, "optB88-vdW": 0.44, "spread": "0.07 eV (18%)"}, "vibrations": "calculated", "log10_prefactor_per_second_at_250_C": 13.2}, "log10_rate_of_the_fastest_reaction_per_site_per_second": {"r²SCAN+rVV10": [4.1, 4.1, 4.0], "rev-vdW-DF2": [4.1, 4.1, 4.0], "optB88-vdW": [4.1, 4.1, 4.0], "spread": [0.0, 0.0, 0.0]}, "other_reactions": [{"equation": "Hf(NMe₂)₄ → Hf(NMe₂)₃* + NMe₂*", "doubts": ["Some of these results are doubtful; see the notes after them."], "notes_on_the_results": {"doubts": ["At 250 °C its product mostly falls back.", "One of its bonds parts where no saddle was located, so its saddle is that of another stage."]}}]}, "chlorinated HfO₂": {"cell": "1.31 nm², 120 atoms before the gas, 1×1 k-points and 540 eV", "whole_molecule": {"held_by": "no bond or hydrogen bond, going by distances", "shortest_distances_Å": {"its H to the face's Cl": 2.72}, "bader_charge_of_the_bound_molecule_e": 0.04, "binding_energy_eV": {"r²SCAN+rVV10": -0.73, "rev-vdW-DF2": -0.64, "optB88-vdW": -0.94, "HSE06-D3(BJ)": -0.92, "spread": "0.30 eV (41%)"}, "vibrations": "calculated", "desorption": {"log10_rate_constant_per_second": {"r²SCAN+rVV10": [11.9, "at once", "at once"], "rev-vdW-DF2": ["at once", "at once", "at once"], "optB88-vdW": [9.4, 11.4, 12.6], "HSE06-D3(BJ)": [9.6, 11.5, 12.7]}}}, "fastest_reaction_by_r²SCAN+rVV10_at_250_C": {"equation": "Cl* + Hf(NMe₂)₄ → NMe₂* + HfCl(NMe₂)₃", "doubts": ["Some of these results are doubtful; see the notes after them."], "sort": "a swap of its NMe₂ for the face's Cl", "lengths_at_its_top_Å": {"Hf–N, parting": 3.21, "Hf–Cl, forming": 2.57, "N–Hf, forming": 2.1}, "barrier_eV": {"r²SCAN+rVV10": 1.4, "rev-vdW-DF2": 1.34, "optB88-vdW": 1.29, "HSE06-D3(BJ)": 1.54, "spread": "0.25 eV (18%)"}, "top_eV": {"r²SCAN+rVV10": 0.67, "rev-vdW-DF2": 0.7, "optB88-vdW": 0.36, "HSE06-D3(BJ)": 0.62, "spread": "0.34 eV (51%)"}, "reaction_energy_with_the_by_product_in_the_gas_eV": {"r²SCAN+rVV10": -0.1, "rev-vdW-DF2": -0.06, "optB88-vdW": -0.11, "HSE06-D3(BJ)": -0.04, "spread": "0.07 eV (70%)"}, "desorption_barrier_of_the_by_product_eV": {"r²SCAN+rVV10": 0.62, "rev-vdW-DF2": 0.55, "optB88-vdW": 0.79, "HSE06-D3(BJ)": 0.81, "spread": "0.26 eV (42%)"}, "vibrations": "calculated", "log10_prefactor_per_second_at_250_C": 9.7, "notes_on_the_results": {"doubts": ["Another proposed path, which might be lower, came to nothing in DFT."]}}, "log10_rate_of_the_fastest_reaction_per_site_per_second": {"r²SCAN+rVV10": [-15.6, -13.7, -12.4], "rev-vdW-DF2": [-15.9, -14.0, -12.7], "optB88-vdW": [-11.8, -10.7, -9.9], "HSE06-D3(BJ)": [-14.9, -13.2, -12.0], "spread": [4.1, 3.3, 2.8]}}}, "inhibitor_on_the_clean_surfaces": {"W(110)": {"cell": "1.13 nm², 64 atoms before the gas, 3×3 k-points and 510 eV", "whole_molecule": {"held_by": "1 bond between its N and the face's W", "shortest_distances_Å": {"its N to the face's W": 2.41}, "its_most_stretched_bond": "Si–N, by 6%", "bader_charge_of_the_bound_molecule_e": -0.08, "binding_energy_eV": {"r²SCAN+rVV10": -1.38, "rev-vdW-DF2": -1.11, "optB88-vdW": -1.14, "spread": "0.27 eV (20%)"}, "vibrations": "calculated", "desorption": {"log10_prefactor_per_second_at_250_C": 19.1, "log10_rate_constant_per_second": {"r²SCAN+rVV10": [3.1, 6.2, 8.3], "rev-vdW-DF2": [6.4, 8.8, 10.5], "optB88-vdW": [6.1, 8.6, 10.2], "spread": [3.3, 2.6, 2.2]}}}, "fastest_reaction_by_r²SCAN+rVV10_at_250_C": {"equation": "SiMe₃(NMe₂) → C₅H₁₄NSi* + H*, by C–H scission", "doubts": ["Some of these results are doubtful; see the notes after them."], "sort": "scission of one of its C–H bonds", "lengths_at_its_top_Å": {"C–H, parting": 1.39}, "bader_charge_of_the_gas's_atoms_at_its_end_e": -1.13, "barrier_eV": {"r²SCAN+rVV10": 0.32, "rev-vdW-DF2": 0.34, "optB88-vdW": 0.43, "spread": "0.11 eV (34%)"}, "vibrations": "calculated", "log10_prefactor_per_second_at_250_C": 12.1, "notes_on_the_results": {"doubts": ["Its reaction energy is that of a lower form of the product, to which no way was calculated."]}}, "log10_rate_of_the_fastest_reaction_per_site_per_second": {"r²SCAN+rVV10": [5.4, 5.3, 5.3], "rev-vdW-DF2": [5.4, 5.3, 4.8], "optB88-vdW": [5.4, 5.2, 4.4], "spread": [0.0, 0.1, 0.9]}, "other_reactions": [{"equation": "SiMe₃(NMe₂) → SiMe₃* + NMe₂*", "doubts": ["Some of these results are doubtful; see the notes after them."], "notes_on_the_results": {"doubts": ["No path was found.", "On its path the molecule comes near its periodic image, so the values include that contact."]}}]}, "chlorinated HfO₂": {"cell": "1.31 nm², 120 atoms before the gas, 1×1 k-points and 540 eV", "whole_molecule": {"held_by": "no bond or hydrogen bond, going by distances", "shortest_distances_Å": {"its H to the face's Cl": 2.81}, "bader_charge_of_the_bound_molecule_e": 0.01, "binding_energy_eV": {"r²SCAN+rVV10": -0.51, "rev-vdW-DF2": -0.46, "optB88-vdW": -0.66, "HSE06-D3(BJ)": -0.63, "spread": "0.20 eV (39%)"}, "vibrations": "calculated", "desorption": {"log10_rate_constant_per_second": {"r²SCAN+rVV10": [12.5, "at once", "at once"], "rev-vdW-DF2": ["at once", "at once", "at once"], "optB88-vdW": [10.7, 12.0, 12.8], "HSE06-D3(BJ)": [11.0, 12.2, 13.0]}}}, "fastest_reaction_by_r²SCAN+rVV10_at_250_C": {"equation": "Cl* + SiMe₃(NMe₂) → NMe₂* + SiMe₃Cl", "sort": "a swap of its NMe₂ for the face's Cl", "lengths_at_its_top_Å": {"Si–N, parting": 2.43, "Si–Cl, forming": 2.29, "N–Hf, forming": 2.29}, "barrier_eV": {"r²SCAN+rVV10": 3.0, "rev-vdW-DF2": 2.77, "optB88-vdW": 2.73, "HSE06-D3(BJ)": 3.1, "spread": "0.37 eV (12%)"}, "top_eV": {"r²SCAN+rVV10": 2.49, "rev-vdW-DF2": 2.31, "optB88-vdW": 2.08, "HSE06-D3(BJ)": 2.46, "spread": "0.41 eV (16%)"}, "reaction_energy_with_the_by_product_in_the_gas_eV": {"r²SCAN+rVV10": 0.55, "rev-vdW-DF2": 0.52, "optB88-vdW": 0.48, "HSE06-D3(BJ)": 0.57, "spread": "0.09 eV (16%)"}, "desorption_barrier_of_the_by_product_eV": {"r²SCAN+rVV10": 0.38, "rev-vdW-DF2": 0.35, "optB88-vdW": 0.5, "HSE06-D3(BJ)": 0.5, "spread": "0.15 eV (39%)"}, "vibrations": "calculated", "log10_prefactor_per_second_at_250_C": 9.8}, "log10_rate_of_the_fastest_reaction_per_site_per_second": {"r²SCAN+rVV10": [-33.5, -27.6, -23.5], "rev-vdW-DF2": [-31.3, -25.8, -22.0], "optB88-vdW": [-28.5, -23.6, -20.2], "HSE06-D3(BJ)": [-33.2, -27.3, -23.3], "spread": [5.0, 4.0, 3.3]}}}, "inhibitor_layers": {"W(110)": {"form": "a layer of SiC₅H₁₄N from SiMe₃(NMe₂), held by C–W and N–W bonds (SiMe₃(NMe₂) → SiC₅H₁₄N* + ½ H₂)", "molecules_in_the_cell": 3, "molecules_per_nm2": 2.0, "height_Å": 5.4, "bonds_to_the_face": {"Si–W": {"for_each_molecule": 0.3, "mean_Å": 3.18}, "C–W": {"for_each_molecule": 2.3, "mean_Å": 2.36}, "N–W": {"for_each_molecule": 1.0, "mean_Å": 2.4}}, "share_of_the_face_hidden_from_above": 0.84, "widest_opening_from_above_Å": 1.4, "widest_opening_with_one_missing_Å": 7.0, "energy_of_adding_the_first_eV": {"r²SCAN+rVV10": -1.63, "rev-vdW-DF2": -1.39, "optB88-vdW": -1.34, "spread": "0.29 eV (18%)"}, "loss_by_heat": {"equation": "C₅H₁₄NSi* → CH₂* + C₄H₁₂NSi*", "doubts": ["Only the scission of one of each molecule's Si–C bonds was searched. Its other bonds may part far sooner.", "Some of these results are doubtful; see the notes after them."], "vibrations": "calculated and estimated", "log10_rate_of_crossing_its_top_per_molecule_per_second": {"r²SCAN+rVV10": [10.7, 11.0, 11.3], "rev-vdW-DF2": [10.5, 10.9, 11.1], "optB88-vdW": [9.7, 10.2, 10.6], "spread": [1.0, 0.8, 0.7]}, "notes_on_the_results": {"doubts": ["By r²SCAN+rVV10 at 250 °C its product mostly falls back, so its rate of crossing is an upper limit on its decomposing by this path.", "In C₅H₁₄NSi* → CH₂* + C₄H₁₂NSi* nothing was followed to the gas. Its products lie where the path ended, which may be far above their lowest places. So the molecule may decompose nearly as fast as it crosses that top."]}}, "loss_by_H₂O": {"equation": "C₅H₁₄NSi* + H₂O → SiMe₃(NMe₂) + OH*", "doubts": ["Some of these results are doubtful; see the notes after them."], "reaction_energy_with_the_by_product_in_the_gas_eV": {"r²SCAN+rVV10": 0.43, "rev-vdW-DF2": 0.32, "optB88-vdW": 0.3, "spread": "0.13 eV (30%)"}, "the_same_with_the_product_settled_to_a_lower_form_which_the_rates_do_not_use_eV": {"r²SCAN+rVV10": 0.1, "rev-vdW-DF2": 0.02, "optB88-vdW": 0.02, "spread": "0.08 eV (80%)"}, "vibrations": "calculated", "log10_rate_per_molecule_per_second": {"r²SCAN+rVV10": [-1.4, -0.8, -0.4], "rev-vdW-DF2": [-1.6, -1.0, -0.5], "optB88-vdW": [-0.6, -0.1, 0.2], "spread": [1.0, 0.9, 0.7]}, "notes_on_the_results": {"doubts": ["The layer is crowded, in that its weakest molecule gains 0.3 eV less than a lone one in r²SCAN+rVV10. Any one molecule's loss can relieve that, so a fast loss may only thin the layer."]}}}, "chlorinated HfO₂": {"no_layer": "No layer was built, since by r²SCAN+rVV10 the whole molecule leaves within a second even at 100 °C, and no reaction that was found would leave a lasting product within an hour at 1 kPa and up to 400 °C."}}, "precursor_on_a_layer_with_one_molecule_missing": {"W(110)": {"note": "These take the layer as given, though r²SCAN+rVV10 doesn't show it to stay at 150 or 250 or 350 °C.", "cell": "1.48 nm², with 126 atoms in the slab and its layer, 2×2 k-points and a cutoff of 510 eV", "not_searched": ["No further reaction was searched, since in the learned potential the precursor reacts freely with the face itself."], "whole_molecule": {"held_by": "bonding of its Hf to the face's W and bonding of its N to the face's W", "shortest_distances_Å": {"its Hf to the face's W": 2.97}, "height_of_its_Hf_above_the_undisturbed_layer's_highest_heavy_atom_Å": -2.2, "bader_charge_of_the_bound_molecule_e": -0.47, "binding_energy_eV": {"r²SCAN+rVV10": -2.35, "rev-vdW-DF2": -1.78, "optB88-vdW": -1.86, "spread": "0.57 eV (24%)"}, "vibrations": "estimated", "desorption": {"log10_prefactor_per_second_at_250_C": 25.2, "log10_rate_constant_per_second": {"r²SCAN+rVV10": [-2.1, 3.1, 6.6], "rev-vdW-DF2": [4.7, 8.7, 11.3], "optB88-vdW": [3.8, 7.9, 10.7], "spread": [6.8, 5.6, 4.7]}}}, "fastest_reaction_by_r²SCAN+rVV10_at_250_C": {"equation": "Hf(NMe₂)₄ → C₈H₂₃HfN₄* + H*, by C–H scission", "doubts": ["Some of these results are doubtful; see the notes after them."], "sort": "scission of one of its C–H bonds", "lengths_at_its_top_Å": {"C–H, parting": 1.37}, "barrier_eV": {"r²SCAN+rVV10": 0.35, "rev-vdW-DF2": 0.31, "optB88-vdW": 0.34, "spread": "0.04 eV (11%)"}, "vibrations": "estimated", "log10_prefactor_per_second_at_250_C": 13.7, "notes_on_the_results": {"doubts": ["Its saddle wasn't followed down to the reactants and the products."]}}, "log10_rate_of_the_fastest_reaction_per_site_per_second": {"r²SCAN+rVV10": [4.1, 4.1, 4.0], "rev-vdW-DF2": [4.1, 4.1, 3.8], "optB88-vdW": [4.1, 4.1, 4.0], "spread": [0.0, 0.0, 0.2]}}}, "comparison": {"about": "These are calculated steps on ideal slabs, and no forecast of whether or where a film grows, even where the methods agree. A rule that we built on such steps called 22 of 50 published cases of selective deposition rightly (44%), where always saying “no selectivity” gets 25. What follows comes from the same states as the rates above. The precursor's uptake is how often an empty site gains it for at least a second. Where the bound molecule stays that long, every collision is assumed to count, less any that a calculated saddle before that state turns back. Otherwise it's the collisions times the chance of its likeliest reaction that leaves its central atom there. It has a range where a product can fall back or carry that atom off, or where the whole molecule, if it ignored its neighbours, would fill most sites but leaves within a second, as the further step that uses that state up takes a second or no time. Where r²SCAN+rVV10 has a by-product leave within that second, its calculated exit is the further step, and gives no range. By our own criterion the inhibitor stays where a lone molecule takes the layer's form within 100 s at 100 Pa, and then can't return to the gas within a second. A form that loses an H to a metal, or an acidic one to a bare metallic nitride's N or a metal's adsorbed O (whose hop to the metal is assumed), stays instead unless it's over 0.2 eV uphill in free energy, with that H adsorbed or gone as H₂ at 0.1 Pa, and always where we lack the H's energy. The layer is then taken to be complete, unless heat removes one of its molecules, or takes one over the top of a scission on a metal (other than a β hydrogen's), within a second, which may only thin it, and the precursor then has no rate. Nor has it where a form that wouldn't last crosses such a top, or loses one of two fragments other than H, sooner than it returns to the gas. Otherwise, where no form stays the surface is taken to be clean, though a few molecules may still break there, and where only another form does, whose layer wasn't calculated, the precursor has no rate. A layer is full by our own cut-off on what a further molecule gains, and a missing molecule's site is as it was before the inhibitor came. Further bonds, cross-links and reactions of a molecule's leftover ligands are left out, and only a few sorts of loss were searched. A form that has given off a by-product is assumed not to return, though on a hydroxylated oxide it might, by taking a neighbouring OH's proton.", "the_inhibitor's_fate": {"W(110)": {"note": "These leave out a possible way of decomposing, which wasn't searched.", "r²SCAN+rVV10": ["thins or decomposes", "thins or decomposes", "thins or decomposes"], "rev-vdW-DF2": ["thins or decomposes", "thins or decomposes", "thins or decomposes"], "optB88-vdW": ["thins or decomposes", "thins or decomposes", "thins or decomposes"]}, "chlorinated HfO₂": {"r²SCAN+rVV10": ["reacts too slowly to stay", "reacts too slowly to stay", "reacts too slowly to stay"], "rev-vdW-DF2": ["reacts too slowly to stay", "reacts too slowly to stay", "reacts too slowly to stay"], "optB88-vdW": ["reacts too slowly to stay", "reacts too slowly to stay", "reacts too slowly to stay"], "HSE06-D3(BJ)": ["reacts too slowly to stay", "reacts too slowly to stay", "reacts too slowly to stay"]}}, "at_250_C": {"the inhibitor": "By r²SCAN+rVV10, on W(110) the inhibitor thins or decomposes, and on chlorinated HfO₂ it reacts too slowly to stay. On W(110) heat breaks up a better-held molecule of the layer in very roughly 10^-11 s (C₅H₁₄NSi* → CH₂* + C₄H₁₂NSi*, -0.3 eV), though its fragments may rejoin. What that leaves can differ from the calculated gap. On W(110) H₂O removes a better-held molecule of the layer in about 10^1 s (C₅H₁₄NSi* + H₂O → SiMe₃(NMe₂) + OH*, +0.4 eV), which may only thin it, as it's crowded. What that leaves can differ from the calculated gap.", "without the inhibitor": "By r²SCAN+rVV10, on W(110) the precursor binds by 4.0 eV and stays, and is assumed to be taken up at every collision, which is an upper limit, as any barrier on its way in is left out. On chlorinated HfO₂ the precursor soon desorbs, and has no reaction, as far as our few DFT runs show, that leaves its central atom there."}}, "run_times": {"about": "Measured hours of all the calculations that this pair draws on, most of which other records share. A card is a GPU.", "programs": ["dft", "dft", "PET-MAD-S 1.6.0", "simple-dftd3 1.7"], "r²SCAN+rVV10": {"core_hours": 1698.78}, "rev-vdW-DF2": {"core_hours": 112.56}, "optB88-vdW": {"core_hours": 113.73}, "HSE06-D3(BJ)": {"core_hours": 76.25, "card_hours": 0.01}, "searches, and other runs": {"core_hours": 345.93, "card_hours": 0.17}}}